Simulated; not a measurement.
{"formula": "Pd4AgAl", "space_group": "P4/mmm", "property": "plasma frequency and Fermi velocity", "method": {"name": "r²SCAN", "program": "The DFT code and BoltzTraP2 26.3.1", "known_error": "In our tests on 28 metals, its plasma frequencies missed the measured ones by 13% in the median and were mostly too high, most of all in the magnets Fe and FeSn, at 1.7 and 2.6 times the measured."}, "notes": ["BoltzTraP2 interpolated the bands from 225 irreducible k-points. The sums over the Fermi surface are at 300 K, without spin–orbit coupling. The plasma frequency is Drude's, unscreened. All electrons are taken to have one mean free path λ, which isn't calculated. Correlations that make electrons heavier are left out."], "structure": {"cell": {"a": 2.869, "c": 10.921}, "sites": [["Pd", "2g", 0, 0, 0.3576], ["Pd", "2h", 0.5, 0.5, 0.1794], ["Ag", "1a", 0, 0, 0], ["Al", "1d", 0.5, 0.5, 0.5]], "relaxed_in": "r²SCAN", "starting_structure": "a calculated one from the Alexandria database"}, "values": {"plasma_frequency_eV": 6.43, "rms_fermi_velocity_1e5_m_per_s": 7.62, "resistivity_times_mean_free_path_1e-16_ohm_m2": 9.69, "lowest_plasma_frequency_eV": 6.17, "highest_plasma_frequency_eV": 6.56, "resistivity_times_mean_free_path_along_best_axis_1e-16_ohm_m2": 8.63, "resistivity_times_mean_free_path_along_worst_axis_1e-16_ohm_m2": 12.8}, "ground_state": {"method": "r²SCAN", "program": "dft", "energy_above_hull_meV_per_atom": 34, "magnetic_order": "none"}, "notes_on_the_results": {"notes": ["The plasma frequency is 6.56 eV in the ab plane and 6.17 along c, with a root mean square of 6.43. On their own k-mesh, these sums have 0.41 states per eV and atom at the Fermi level.", "The resistivity times λ is 8.63 × 10⁻¹⁶ Ω m² in the ab plane and 12.8 along c, with a harmonic mean of 9.69."]}, "run_times": {"this_property": ["r²SCAN single point with band energies, 3 runs (6 atoms, 484 k-points): from 11 s (bands at 90 k-points) to 20 s (bands at 320 k-points) on 4 vCPUs (AMD EPYC), summing to 46 s.", "BoltzTraP2, band interpolation and Boltzmann transport, 2 runs (6 atoms, 7 bands): 14 s (225 irreducible k-points) and 18 s (90 irreducible k-points) on 4 vCPUs (AMD EPYC).", "Together these used 5.2 vCPU-minutes."]}}